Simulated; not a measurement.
{"formula": "CaNi5As2", "space_group": "Immm", "property": "magnetic moments under pressure", "method": {"name": "r²SCAN, from cells of slightly less and more volume with the shape and atoms relaxed, at 0 K", "program": "dft", "known_error": "In our tests of r²SCAN on three strongly magnetic metals, the net moment's fall with pressure was within 12% of the measured one in two of them, but three times too small in YFe₂, and in 29 crystals whose d ln m/d ln V was 1 or more, another meta-GGA found no magnetic order in half, and typically differed by a factor of two in the rest."}, "caution": "The crystal's structure or ground state is in some doubt; see the notes after the results.", "values": {"log_moment_slope_with_log_volume": 4.63, "hydrostatic_bulk_modulus_GPa": 135}, "structure": {"cell": {"a": 3.724, "b": 6.623, "c": 9.028}, "sites": [["Ca", "2a", 0, 0, 0], ["Ni", "2d", 0.5, 0, 0.5], ["Ni", "8l", 0, 0.1841, 0.3547], ["As", "4j", 0.5, 0, 0.249]], "relaxed_in": "r²SCAN", "starting_structure": "a calculated one from the Alexandria database"}, "ground_state": {"method": "r²SCAN", "program": "dft", "energy_above_hull_meV_per_atom": 69, "magnetic_order": "ferromagnetic", "kind_of_order_is_decided_in_this_method": false}, "notes_on_the_results": {"notes": ["With 2% less and more volume (steps of 0.02 in ln V), and the shape and atoms relaxed, in the same magnetic order, the pressure changes by +2.84 and −2.58 GPa, which is a bulk modulus of 135 GPa. Each 1% of volume changes a by 0.42%, b by 0.26% and c by 0.32%.", "The integral of the spin density's size, which is 0.15 μB per atom, changes by −8.67% when squeezed and by +9.86% when stretched, so d ln m/d ln V is 4.63. The net moment changes by −0.071 and +0.082 μB per formula unit.", "The remaining notes are on the crystal's structure and ground state.", "The magnetic order is undecided, since the lowest states are too close to rank with confidence. DFT often gives a metal weak moments that the real one lacks, so this one's may not be real."]}, "run_times": {"this_property": ["r²SCAN relaxation in a fixed cell, 6 runs (8 atoms, 864 k-points, spin-polarised): from 15 s (2 steps) to 37 s (3 steps) on 16 vCPUs, summing to 2.2 min."]}}